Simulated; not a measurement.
{"formula": "Ca2ScPuO6", "space_group": "P2_1/c", "property": "band gap", "method": {"name": "HSE06, without phonons or spin–orbit coupling", "program": "dft", "known_error": "We have no test on such magnets, and in our tests on four magnetic dioxides of actinides HSE06 missed the measured gap by 0.3 eV on average."}, "notes": ["Spin–orbit coupling, which is left out, splits a partly filled f shell, and may change this gap markedly.", "Coordinates of k are in the reciprocal axes of the conventional cell.", "The remaining notes are on the crystal's structure and ground state.", "A partly filled 5f shell has several states in r²SCAN, and a calculation can end in one that is up to 0.1 eV per atom above the lowest, with another gap and another ranking of the magnetic orders.", "r²SCAN puts the filled 5f levels of plutonium too high and the empty ones too low, so the real gap may be much wider than r²SCAN's, as it was by 1.5 to 2 eV in our tests of three dioxides.", "r²SCAN can choose the wrong magnetic order, or give one to a crystal that really has none."], "caution": "The crystal's structure or ground state is in some doubt; see the notes after the results.", "values": {"band_gap_eV": 3.12, "gap_type": "direct", "valence_top_at": "zone-boundary point k = (0.5, 0, 0)", "conduction_bottom_at": "zone-boundary point k = (0.5, 0, 0)", "least_direct_gap_eV": 3.12, "band_gap_with_spin_orbit_eV": null}, "structure": {"cell": {"a": 5.608, "b": 5.809, "c": 9.807, "beta": 124.52}, "sites": [["Ca", "4e", 0.2342, 0.0543, 0.7494], ["Sc", "2a", 0, 0, 0], ["Pu", "2d", 0.5, 0, 0.5], ["O", "4e", 0.1359, 0.2, 0.4398], ["O", "4e", 0.2408, 0.699, 0.4389], ["O", "4e", 0.3618, 0.0475, 0.2479]], "relaxed_in": "r²SCAN", "starting_structure": "a calculated one from the Alexandria database"}, "ground_state": {"method": "r²SCAN", "program": "dft", "energy_above_hull_meV_per_atom": 21, "band_gap_eV": 1.29, "band_gap_with_spin_orbit_eV": 1.28, "magnetic_order": "ferromagnetic", "kind_of_order_is_decided_in_this_method": false}, "notes_on_the_results": {"notes": ["Both edges belong to the majority spin.", "The conduction bands are as low at the zone-boundary point k = (0, 0.5, 0.5), to within 0.01 eV.", "HSE06 with spin–orbit coupling isn't set up here for magnets. The change that the coupling makes in r²SCAN would leave a gap of 3.11 eV, but what it does to this partly filled shell there needn't hold in HSE06.", "The remaining notes are on the crystal's structure and ground state.", "The ground state's moments on plutonium are the spins alone, without the orbital moments that spin–orbit coupling brings. The real moments on plutonium, and their order, may be quite different, or they may vanish.", "The magnetic order is undecided, since the lowest states are too close to rank with confidence."]}, "run_times": {"this_property": ["HSE06 single point with band energies, 2 runs (20 atoms, 36 k-points, bands at 10 k-points, spin-polarised): 24 to 27 min each on 16 vCPUs (Intel Xeon).", "PBEsol+U single point, 2 runs (20 atoms, 12 k-points, spin-polarised): 24 to 34 s each on 4 vCPUs (Intel Xeon).", "PBEsol+U search for the lowest filling of the orbitals (20 atoms, 12 k-points, spin-polarised, light settings): 1.8 min on 4 vCPUs (Intel Xeon).", "HSE06 single point with band energies, with its SCF unconverged (20 atoms, 36 k-points, bands at 10 k-points, spin-polarised): 74 s on 16 vCPUs (AMD EPYC).", "Together these used 14 vCPU-hours."]}}